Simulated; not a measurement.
{"formula": "Mn3N2", "space_group": "I4/mmm", "property": "core-level shift in X-ray photoemission", "of": {"line": "N 1s", "reference": "TiN, in space group 225"}, "method": {"name": "r²SCAN without spin–orbit coupling, with a core electron lifted to the Fermi level on one atom in a supercell of 80 atoms, and the valence electrons relaxed (ΔSCF). Our own script subtracts the reference crystal's result", "program": "VASP 6.6.1", "known_error": "Our only tests on magnets were ten lines of Fe, Co, Ni, NiO, Co₃Sn₂S₂, CuBi₂O₄ and VN (to which r²SCAN gives moments), of which divalent Cu's lay 1.5 eV below the measured one, and the others from 0.7 below to 0.4 above, while in ionic oxides without moments most lines were about 1 eV too high."}, "notes": ["The spins were started in the crystal's antiferromagnetic order. The reference, TiN, is calculated with no moments allowed, so any shift includes what the moments themselves do.", "A positive shift is a higher binding energy than the reference's. The initial-state part is from the level's depth in the ground state, and the screening part is positive where the hole is screened less well than in the reference. Satellites, vibrations and surfaces are left out.", "The level's depth is from the crystal's own cell, and the screening part from two runs of the supercell with the same settings, with the hole and without. There the hole's atom is a species of its own, and the others may have softer PAW files.", "The reference was calculated at its measured structure.", "The remaining notes are on the crystal's structure and ground state.", "r²SCAN can give a metal moments that are too large, or that the real one lacks, and can choose the wrong order.", "r²SCAN's large moments on Mn made several metals' volumes over 5% too large in our tests."], "structure": {"cell": {"a": 2.962, "c": 12.057}, "sites": [["Mn", "2a", 0, 0, 0], ["Mn", "4e", 0, 0, 0.3334], ["N", "4e", 0, 0, 0.1603]], "relaxed_in": "r²SCAN", "starting_structure": "a calculated one from the Materials Project"}, "values": {"binding_energy_from_the_fermi_level_eV": 396.78, "binding_energy_shift_eV": -0.39, "initial_state_part_eV": -0.18, "screening_part_eV": -0.21, "counted_from": "the Fermi level", "reference_counted_from": "the Fermi level"}, "ground_state": {"method": "r²SCAN", "program": "our DFT code", "energy_above_hull_meV_per_atom": 0, "magnetic_order": "antiferromagnetic"}, "run_times": {"this_property": ["VASP, r²SCAN ground state with its core levels, 2 runs: 46 s (2 atoms, 22×22×22 k-mesh) and 4.5 min (10 atoms, 864 k-points, spin-polarised) on 16 vCPUs (AMD EPYC).", "VASP, r²SCAN ΔSCF core-level binding energy from a ground state and a core-hole run, 2 runs: 6.1 min (54 atoms, 4×4×4 k-mesh) and 48 min (80 atoms, 36 k-points, spin-polarised) on 16 vCPUs (AMD EPYC).", "Together these used 16 vCPU-hours.", "Its runs, timed or not, include those on its reference."]}}